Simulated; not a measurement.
{"formula": "Mg5RhIr2", "space_group": "Pbam", "property": "plasma frequency and Fermi velocity", "method": {"name": "r²SCAN", "program": "The DFT code and BoltzTraP2 26.3.1", "known_error": "In our tests on 28 metals, its plasma frequencies missed the measured ones by 13% in the median and were mostly too high, most of all in the magnets Fe and FeSn, at 1.7 and 2.6 times the measured."}, "notes": ["BoltzTraP2 interpolated the bands from 980 irreducible k-points. The sums over the Fermi surface are at 300 K, without spin–orbit coupling. The plasma frequency is Drude's, unscreened. All electrons are taken to have one mean free path λ, which isn't calculated. Correlations that make electrons heavier are left out."], "values": {"plasma_frequency_eV": 3.18, "rms_fermi_velocity_1e5_m_per_s": 5.4, "resistivity_times_mean_free_path_1e-16_ohm_m2": 28.7, "lowest_plasma_frequency_eV": 2.39, "highest_plasma_frequency_eV": 4.02, "resistivity_times_mean_free_path_along_best_axis_1e-16_ohm_m2": 19.3, "resistivity_times_mean_free_path_along_worst_axis_1e-16_ohm_m2": 44.5}, "structure": {"cell": {"a": 5.454, "b": 10.606, "c": 4.369}, "sites": [["Mg", "2a", 0, 0, 0], ["Mg", "4g", 0.1186, 0.2644, 0], ["Mg", "4h", 0.1662, 0.6076, 0.5], ["Rh", "2c", 0, 0.5, 0], ["Ir", "4h", 0.1614, 0.8652, 0.5]], "relaxed_in": "r²SCAN", "starting_structure": "a calculated one from the Alexandria database"}, "ground_state": {"method": "r²SCAN", "program": "dft", "energy_above_hull_meV_per_atom": 53, "magnetic_order": "none"}, "notes_on_the_results": {"notes": ["The plasma frequency is 4.02 eV along c, 2.90 along a and 2.39 along b, with a root mean square of 3.18. On their own k-mesh, these sums have 0.21 states per eV and atom at the Fermi level.", "The resistivity times λ is 19.3 × 10⁻¹⁶ Ω m² along c, 32.8 along a and 44.5 along b, with a harmonic mean of 28.7."]}, "run_times": {"this_property": ["r²SCAN single point with band energies, 7 runs (16 atoms, 180 k-points): from 18 s (bands at 64 k-points) to 93 s (bands at 320 k-points) on 16 vCPUs (Intel Xeon), summing to 5.0 min.", "BoltzTraP2, band interpolation and Boltzmann transport, 4 runs (16 atoms): from 4 s (6 bands, 64 irreducible k-points) to 8 s (7 bands, 980 irreducible k-points) on 4 vCPUs (AMD EPYC), summing to 22 s.", "Together these used 81 vCPU-minutes."]}}